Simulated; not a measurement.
{"formula": "NaAgZnF4", "space_group": "Imma", "property": "point defect", "of": {"defect": "interstitial H"}, "method": {"name": "HSE06 supercell at one k-point, with the atoms held where r²SCAN left them after a search in PBEsol, and corrected for its size", "program": "VASP 6.6.1, with our DFT code for the band gap and the permittivities, and pydefect 0.10.1 for the correction", "known_error": "Hydrogen's levels were 0.09 eV from measured ones on average in eight semiconductors, though in wide gaps it came out deep where a shallow state is also seen."}, "notes": ["Charges from +1 to −1 were calculated, in a supercell of 84 atoms whose images lie 11.3 Å apart. There, at one mean-value k-point, away from Γ, VASP relaxed 13 defect structures with PBEsol, and then, with r²SCAN, the best at each charge that the defect held. A relaxation stops, often at its first step in the second functional, once it is predicted to gain under 4 meV more in the first or 8 meV in the second, and that gain is counted. One that runs out of steps may have up to 50 meV left. The size correction (after Kumagai and Oba) uses a static permittivity of 5.4 to 6.9 by axis.", "Only its likeliest places were calculated, so a lower one may have been missed. Only the nearest neighbours are listed, so longer bonds may be left out.", "The remaining notes are on the crystal's structure and ground state.", "r²SCAN puts Cu's and Ag's filled d levels too high, so such a compound's gap is typically 1 to 2 eV too narrow, and can close."], "caution": "Some of these results are doubtful; see the notes after them.", "values": {"host_band_gap_eV": 3.78, "stable_charges": [1, -1], "transition_levels": [{"charges": "+1/-1", "above_valence_band_eV": 2.99, "below_conduction_band_eV": 0.79}]}, "structure": {"cell": {"a": 6.292, "b": 6.698, "c": 9.392}, "sites": [["Na", "4a", 0, 0, 0], ["Ag", "4e", 0, 0.25, 0.6296], ["Zn", "4c", 0.25, 0.25, 0.25], ["F", "8h", 0, 0.0468, 0.244], ["F", "8i", 0.2338, 0.25, 0.0404]], "relaxed_in": "r²SCAN", "starting_structure": "a calculated one from the Alexandria database"}, "ground_state": {"method": "r²SCAN", "program": "our DFT code", "energy_above_hull_meV_per_atom": 48, "magnetic_order": "none"}, "notes_on_the_results": {"notes": ["VASP then ran HSE06 on three of the defect's structures and on the perfect cell, with the atoms held. Those are the states that were stable in r²SCAN or might become so, and the hybrid hasn't tested any other charge. The valence-band top is the perfect cell's highest level, moved by r²SCAN's step from its k-point to the true top, and the gap of 3.8 eV is HSE06's by our DFT code.", "As the Fermi level rises through the gap, the defect's charge goes from +1 to −1. (+1/−1) lies 2.99 eV above the valence-band top and 0.79 eV below the conduction-band bottom. It takes more than one electron at once (negative U), and there the charge 0 lies 0.13 eV higher.", "Counting from the valence-band top, the study from r²SCAN's energies, in the same gap, has (+1/0) at 2.71 eV; (0/−1) at 2.85 eV.", "At a charge of +1, it has 1 F at 1.04 Å, and one Ag atom has moved 1.1 Å away from it. At a charge of −1, it has 2 Ag at 1.79 Å.", "HSE06 often makes so wide a gap too narrow, by a few tenths of an eV or, in the widest, by over 2 eV, so levels may lie further from one edge or both than is given, and one just inside the true gap may be missed."]}, "run_times": {"this_property": ["Our DFT code, r²SCAN single point (14 atoms, 48 k-points): 10 s on 4 vCPUs (Intel Xeon).", "Our DFT code, HSE06 single point with band energies (14 atoms, 48 k-points, bands at 1 k-point): 52 s on 16 vCPUs (Intel Xeon).", "Our DFT code, r²SCAN single point with band energies (14 atoms, 5×5×5 k-mesh, bands at 4 k-points): 16 s on 4 vCPUs (Intel Xeon).", "Our DFT code, r²SCAN DFPT Γ-point phonons, permittivity and Born charges with their ground state (14 atoms, 72 k-points, further k-points of its own for the field's response): 79 s on 16 vCPUs (Intel Xeon).", "pydefect, finite-size charge corrections, 15 runs: 1 to 3 s each on 4 vCPUs (AMD EPYC), summing to 31 s.", "Its runs, timed or not, include those on the perfect crystal, and the semilocal search for the defect's structures."]}}